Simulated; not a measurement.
{"formula": "TiV2Pd8", "space_group": "C2/m", "property": "magnetic ground state among collinear orders", "method": {"name": "r²SCAN", "program": "dft", "known_error": "On metals of V to Ni other than oxides and halides in our tests, it told rightly whether a magnet has a net moment or is an antiferromagnet in 82 of 96, made strong magnets' net moments 14% too large on average, and gave moments to 13 of 22 that have no magnetic order. Its competing phases and elements may have used any of our builds. Put on one zero, their energies agreed within 0.13 meV per atom in nine of ten, but about one magnetic run in fifty ended in another state."}, "notes": ["The moments are spins alone, and a site's is that within a sphere whose radius is about 0.4 of its atom's shortest bond.", "A label such as Pd3 counts that element's sites, in the structure's order.", "Plain r²SCAN's moments in the antiferromagnetic metals that we tested were about right where the measured ones are large, but 1 to 2 μB too high where those are about 2 μB or less. Plain r²SCAN also gives moments, small or large, to many metals that have no magnetic order."], "caution": "Some of these results are doubtful; see the notes after them.", "structure": {"cell": {"a": 13.945, "b": 3.917, "c": 6.178, "beta": 106.41}, "sites": [["Ti", "2a", 0, 0, 0], ["V", "4i", 0.2765, 0, 0.3554], ["Pd", "4i", 0.0981, 0, 0.4539], ["Pd", "4i", 0.1805, 0, 0.9172], ["Pd", "4i", 0.3595, 0, 0.8087], ["Pd", "4i", 0.4557, 0, 0.2685]], "relaxed_in": "r²SCAN", "starting_structure": "a calculated one from the Alexandria database"}, "values": {"magnetic_order": "antiferromagnetic", "kind_of_order_is_decided_in_this_method": true, "net_moment_μB_per_formula_unit": 0.0, "site_moments_μB": {"Ti": [0.04, -0.04], "V": [1.74, -1.74], "Pd3": [0.04, -0.04]}, "list_of_orders": [{"order": "the ground state's order (spins opposed in half of the V–V pairs at 2.87 Å, half at 4.68 Å, none at 5.97 Å and all at 6.17 Å)", "energy_meV_per_magnetic_atom": -15.5}, {"order": "spins opposed in half of the V–V pairs at 2.87 Å, half at 4.68 Å, all at 5.97 Å and none at 6.17 Å", "energy_meV_per_magnetic_atom": -12.4}, {"order": "spins opposed in half of the V–V pairs at 2.87 Å, half at 4.68 Å, all at 5.97 Å and all at 6.17 Å", "energy_meV_per_magnetic_atom": -12.1}, {"order": "spins opposed in none of the V–V pairs at 2.87 Å, all at 4.68 Å, all at 5.97 Å and all at 6.17 Å", "energy_meV_per_magnetic_atom": -9.6}, {"order": "parallel spins", "energy_meV_per_magnetic_atom": 0}, {"order": "spins opposed in all of the V–V pairs at 2.87 Å, all at 4.68 Å, all at 5.97 Å and none at 6.17 Å", "energy_meV_per_magnetic_atom": 24}]}, "ground_state": {"method": "r²SCAN", "program": "dft", "energy_above_hull_meV_per_atom": 45}, "notes_on_the_results": {"notes": ["By their coarse meshes of k-points, the list's energies can be several meV off.", "Spins are opposed in half of the V–V pairs at 2.88 Å and in all at 3.92 Å. The spins form alternating (1 1 −1) layers, 3.3 Å apart.", "This is the lowest state found from 13 collinear starts. The list's distances and energies, per V, are from rougher runs with fewer k-points, on the structure relaxed from parallel spins. With the two compared states relaxed and with the full k-points, this state lies 18.9 meV per V below parallel spins. The list leaves out further states, from −7.5 up.", "By our own fit to the orders' energies, the couplings compete. So a non-collinear order, which this search leaves out, may be lower."]}}